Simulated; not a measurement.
{"formula": "Hf2TiNi4As4", "space_group": "Pm", "property": "relaxed structure and formation energy", "method": {"name": "r²SCAN", "program": "dft", "known_error": "On compounds other than oxides and halides in our tests, it missed measured formation enthalpies by 0.06 eV per atom and volumes by 1.6% on average. Its competing phases and elements may have used any of our builds. Put on one zero, their energies agreed within 0.13 meV per atom in nine of ten, but about one magnetic run in fifty ended in another state."}, "notes": ["A learned potential took the relaxation's first steps, and DFT finished it. No distortion of lower symmetry was looked for, except any that an order of spins or orbitals brings, so the crystal may be unstable against one.", "The values with spin–orbit coupling rest on a further run, with no atom moved. All the others leave it out.", "The hull is built from a list of measured and predicted phases of these elements, in the same method. Most of those were relaxed by a learned potential and then loosely by DFT, which in a few left the potential's cell as it was.", "In our tests the cohesive energies of 22 transition metals missed by 0.4 eV per atom on average, and a compound carries its elements' errors in proportion.", "The states at the Fermi level are averaged over about 0.1 eV.", "A label such as Hf1 counts that element's sites, in the structure's order.", "Our list of phases has no other structure of this formula, so none was compared."], "values": {"formation_energy_eV_per_atom": -0.787, "energy_above_hull_meV_per_atom": 0, "cohesive_energy_eV_per_atom": 5.11, "band_gap_eV": 0.0, "states_at_fermi_level_per_eV_per_atom": 0.15, "unenhanced_sommerfeld_coefficient_mJ_per_K2_per_mol_of_atoms": 0.36, "density_g_per_cm3": 9.27, "volume_Å3_per_atom": 15.29, "magnetic_order": "none", "formation_energy_with_spin_orbit_eV_per_atom": -0.787, "band_gap_with_spin_orbit_eV": 0.0, "states_at_fermi_level_with_spin_orbit_per_eV_per_atom": 0.16, "dimensions_of_bonding": 3, "is_polar": true, "nearest_neighbours_Å": {"Ni–As": 2.36, "Ti–As": 2.49, "Hf–As": 2.71}, "neighbours": {"Hf1": "5 As (2 at 2.71, 1 at 2.76 and 2 at 2.78 Å), 6 Ni at 2.72 to 3.01 Å, 2 Ti at 3.21 and 3.33 Å and 2 Hf at 3.32 Å [1 more As at 3.61 Å]", "Hf2": "5 As (2 at 2.71, 1 at 2.75 and 2 at 2.78 Å), 6 Ni at 2.72 to 2.98 Å and 2 Hf at 3.32 Å [1 more As at 3.46 Å]", "Ti": "5 As (1 at 2.49, 2 at 2.57 and 2 at 2.64 Å), 6 Ni at 2.82 to 3.06 Å and 2 Hf at 3.21 and 3.33 Å", "Ni1": "4 As (3 at 2.37 and 1 at 2.38 Å), 2 Ni at 2.79 Å, 1 Ti at 2.82 Å and 3 Hf (2 at 2.92 and 1 at 3.01 Å)", "Ni2": "4 As (2 at 2.36, 1 at 2.40 and 1 at 2.50 Å), 2 Ni at 2.60 Å, 3 Hf (1 at 2.72 and 2 at 2.76 Å) and 1 Ti at 3.06 Å [NiAs₄ tetrahedron, angles 104 to 116°]", "Ni3 and Ni4": "4 As at 2.38 to 2.48 Å, 2 Ni at 2.60 to 2.79 Å, 3 Hf at 2.72 to 2.98 Å and 2 Ti at 2.84 to 3.00 Å", "As1": "4 Ni (1 at 2.37, 2 at 2.42 and 1 at 2.50 Å), 1 Ti at 2.49 Å and 2 Hf at 2.78 Å", "As2": "4 Ni (3 at 2.38 and 1 at 2.40 Å) and 3 Hf (2 at 2.71 and 1 at 2.76 Å)", "As3": "4 Ni (2 at 2.37, 1 at 2.40 and 1 at 2.42 Å), 2 Ti at 2.64 Å and 3 Hf (2 at 2.71 and 1 at 2.75 Å)", "As4": "4 Ni (2 at 2.36, 1 at 2.46 and 1 at 2.48 Å), 2 Ti at 2.57 Å and 2 Hf at 2.78 Å"}, "shortest_distances_of_other_pairs_Å": {"Ti–Ti": 3.75}, "lowest_mixture_of_other_formulas": [{"formula": "HfTi2Ni4As4", "space_group": "Pm", "share_of_atoms": 0.5, "formation_energy_eV_per_atom": -0.776, "structure_is_from": "OQMD"}, {"formula": "Hf3Ni3As4", "space_group": "I-43d", "share_of_atoms": 0.341, "formation_energy_eV_per_atom": -0.851, "structure_is_from": "Alexandria"}, {"formula": "Hf3Ni7As4", "space_group": "C2/m", "share_of_atoms": 0.159, "formation_energy_eV_per_atom": -0.669, "structure_is_by_analogy": true}], "energy_above_that_mixture_meV_per_atom": -3}, "structure": {"cell": {"a": 6.276, "b": 3.747, "c": 7.155, "beta": 90.2}, "sites": [["Hf", "1a", 0, 0, 0], ["Hf", "1b", 0.0625, 0.5, 0.3786], ["Ti", "1a", 0.5089, 0, 0.8712], ["Ni", "1a", 0.3869, 0, 0.2502], ["Ni", "1a", 0.9101, 0, 0.6284], ["Ni", "1b", 0.1633, 0.5, 0.7482], ["Ni", "1b", 0.6838, 0.5, 0.1272], ["As", "1a", 0.3038, 0, 0.5725], ["As", "1a", 0.7572, 0, 0.3211], ["As", "1b", 0.3055, 0.5, 0.0603], ["As", "1b", 0.774, 0.5, 0.7904]], "relaxed_in": "r²SCAN", "before_relaxation": {"source": "a calculated one from the Open Quantum Materials Database", "space_group": "Pm", "cell": {"a": 6.273, "b": 3.754, "c": 7.208, "beta": 90.03}, "sites": [["Hf", "1a", 0, 0, 0], ["Hf", "1b", 0.066, 0.5, 0.3791], ["Ti", "1a", 0.5086, 0, 0.8719], ["Ni", "1a", 0.3903, 0, 0.2494], ["Ni", "1a", 0.9116, 0, 0.6285], ["Ni", "1b", 0.1679, 0.5, 0.748], ["Ni", "1b", 0.6835, 0.5, 0.128], ["As", "1a", 0.3111, 0, 0.5716], ["As", "1a", 0.7599, 0, 0.3223], ["As", "1b", 0.3055, 0.5, 0.0598], ["As", "1b", 0.773, 0.5, 0.791]]}}, "notes_on_the_results": {"notes": ["Through its 5 As, Hf1 shares edges with 4 Hf, 2 Ti and 6 Ni, and corners with 4 Ti and 8 Ni. Through its 5 As, Hf2 shares edges with 4 Hf and 6 Ni, and corners with 4 Ti and 8 Ni. Through its 5 As, Ti shares edges with 2 Hf, 2 Ti and 6 Ni, and corners with 8 Hf and 8 Ni. Through its 4 As, each Ni shares edges with 3 Hf, 1 to 2 Ti and 2 Ni, and corners with 3 to 5 Hf, 0 to 3 Ti and 8 Ni (Ni–As–Ni 101 to 128°).", "The formation energy is relative to hcp Hf, ω-Ti (lower in r²SCAN than its usual form), ferromagnetic fcc Ni and black As (not its usual form).", "The relaxed crystal is itself among the listed phases, one from OQMD.", "No lower state came from starting with parallel or opposed spins.", "It has no gap, as the valence and conduction bands overlap, by at least 0.28 eV.", "With spin–orbit coupling it has no gap, as the valence and conduction bands overlap by at least 0.24 eV. Without it there is none, as they overlap by at least 0.28 eV. The two overlaps come from different k-points, so a change in them needn't all be the coupling's."]}, "run_times": {"relaxation_and_ground_state": ["The learned potential PET-OMat, first guess at the structure, which DFT may not use (11 atoms): 9 s on 4 vCPUs (AMD EPYC).", "r²SCAN single point, 4 runs (11 atoms): from 23 s (224 k-points, light settings) to 31 s (180 k-points, light settings) on 4 vCPUs (AMD EPYC), summing to 1.8 min.", "r²SCAN single point, 8 runs: from 20 s (11 atoms, 192 k-points, spin-polarised, light settings) to 61 s (22 atoms, 96 k-points, spin-polarised, light settings) on 16 vCPUs, summing to 4.5 min.", "r²SCAN relaxation (11 atoms, 216 k-points, 5 steps): 22 s on 16 vCPUs (AMD EPYC).", "r²SCAN single point with band energies, 3 runs (11 atoms, 256 k-points): from 16 s (bands at 30 k-points) to 67 s (bands at 1,164 k-points) on 16 vCPUs (AMD EPYC), summing to 2.0 min.", "r²SCAN single point with density of states (11 atoms, 108 k-points, 864-point k-mesh for the density of states): 15 s on 16 vCPUs (AMD EPYC).", "r²SCAN+SOC single point with density of states (11 atoms, 108 k-points, 864-point k-mesh for the density of states): 93 s on 16 vCPUs (AMD EPYC).", "r²SCAN+SOC single point with band energies (11 atoms, 108 k-points, bands at 14 k-points): 37 s on 16 vCPUs (AMD EPYC).", "Together these used 2.6 vCPU-hours."]}}